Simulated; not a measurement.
{"formula": "SrGa2O4", "space_group": "P2_1/c", "property": "point defect", "of": {"defect": "Ga on Sr's site", "site": ["Sr", "4e", 0.4639, 0.7374, 0.151]}, "method": {"name": "DD-RSH-CAM supercell at one k-point, with the atoms held where r²SCAN left them after a search in PBEsol, and corrected for its size", "program": "VASP 6.6.1, with our DFT code for the band gap and the permittivities, and pydefect 0.10.1 for the correction", "known_error": "This sort of defect wasn't checked systematically, but donors' levels deeper than 0.1 eV were 0.4 eV from measured ones on average, and anion vacancies' 0.2 eV."}, "notes": ["Only the nearest neighbours are listed, so longer bonds may be left out.", "In our tests on nine oxides of Zn, Cd or main-group metals, DD-RSH-CAM's gap was always wider than the measured one, by 0.7 eV on average. So this gap may be too wide, and levels may lie nearer one edge or both than is given.", "The remaining notes are on the crystal's structure and ground state.", "The gap in r²SCAN is typically 20 to 30% too narrow, by our tests."], "values": {"host_band_gap_eV": 6.94, "stable_charges": [1, 0, -1], "transition_levels": [{"charges": "+1/0", "above_valence_band_eV": 4.86, "below_conduction_band_eV": 2.08}, {"charges": "0/-1", "above_valence_band_eV": 5.16, "below_conduction_band_eV": 1.78}]}, "structure": {"cell": {"a": 8.387, "b": 8.99, "c": 10.687, "beta": 93.98}, "sites": [["Sr", "4e", 0.0041, 0.2119, 0.3692], ["Sr", "4e", 0.4639, 0.7374, 0.151], ["Ga", "4e", 0.1777, 0.0559, 0.1402], ["Ga", "4e", 0.2201, 0.5645, 0.3697], ["Ga", "4e", 0.2945, 0.1078, 0.6206], ["Ga", "4e", 0.3043, 0.5948, 0.8901], ["O", "4e", 0.0212, 0.0114, 0.8203], ["O", "4e", 0.1524, 0.2439, 0.076], ["O", "4e", 0.2173, 0.5647, 0.0419], ["O", "4e", 0.2261, 0.7495, 0.2926], ["O", "4e", 0.2594, 0.5859, 0.5395], ["O", "4e", 0.2829, 0.0792, 0.2983], ["O", "4e", 0.3516, 0.0585, 0.7859], ["O", "4e", 0.4903, 0.161, 0.5669]], "relaxed_in": "r²SCAN", "starting_structure": "a calculated one from the Materials Project"}, "ground_state": {"method": "r²SCAN", "program": "our DFT code", "energy_above_hull_meV_per_atom": 0, "magnetic_order": "none"}, "notes_on_the_results": {"notes": ["Charges from +1 to −1 were calculated, in a supercell of 112 atoms whose images lie 12.3 Å apart. There, at one mean-value k-point, away from Γ, VASP relaxed 13 defect structures with PBEsol, and then, with r²SCAN, the best at each charge that the defect held. A relaxation stops, often at its first step in the second functional, once it is predicted to gain under 4 meV more in the first or 8 meV in the second, and that gain is counted. One that runs out of steps may have up to 50 meV left. The size correction (after Kumagai and Oba) uses a static permittivity of 8.4 to 11.0 by axis. Of two sites it is on the one that is lowest at a charge of +1, by 0.17 eV in PBEsol. Its other charges were started only there, and on another site its levels may differ.", "VASP then ran DD-RSH-CAM on three of the defect's structures and on the perfect cell, with the atoms held. Those are the states that were stable in r²SCAN or might become so, and the hybrid hasn't tested any other charge. The valence-band top is the perfect cell's highest level, moved by r²SCAN's step from its k-point to the true top, and the gap of 6.9 eV is DD-RSH-CAM's by our DFT code. DD-RSH-CAM's share of exact exchange falls from 100% at short range to 32% at long range, which is the inverse of the crystal's electronic permittivity, and is half way between at 0.4 Å.", "As the Fermi level rises through the gap, the defect's charge goes from +1 to 0, then −1. (+1/0) lies 4.86 eV above the valence-band top and 2.08 eV below the conduction-band bottom. (0/−1) lies 5.16 eV above the valence-band top and 1.78 eV below the conduction-band bottom.", "Counting from the valence-band top, the study from r²SCAN's energies, in HSE06's gap of 4.9 eV, has (+1/0) at 3.55 eV; (0/−1) at 3.70 eV. That puts (+1/0) 1.38 eV and (0/−1) 1.23 eV below HSE06's conduction-band bottom.", "At a charge of +1, it has 5 O at 1.94 to 2.23 Å, where Sr had 6 O at 2.46 to 2.78 Å (of which 1 O is now 3.22 Å away), and one O atom has moved 0.8 Å towards the defect's site. At a charge of 0, with one unpaired electron and 53% of the atoms' spin on one Ga, it has 3 O at 1.99 to 2.05 Å, where Sr had 6 O at 2.46 to 2.78 Å (of which 3 O are now 2.85 to 3.24 Å away), and lies 0.6 Å off the site. At a charge of −1, it has 4 O at 2.26 to 2.77 Å, where Sr had 6 O at 2.46 to 2.78 Å (of which 2 O are now 2.98 to 3.22 Å away), and lies 0.3 Å off the site."]}, "run_times": {"this_property": ["Our DFT code, r²SCAN DFPT permittivity and Born charges with their ground state (56 atoms, 12 k-points, further k-points of its own for the field's response): 93 s on 16 vCPUs (AMD EPYC).", "Our DFT code, RPA@r²SCAN dielectric matrix at one q-point with its ground state (56 atoms, 1 k-point, 3,353 empty bands, 100 eV screening cutoff): 3.3 min on 16 vCPUs (AMD EPYC).", "Our DFT code, DD-RSH-CAM single point (56 atoms, 8 k-points): 4.0 min on 32 vCPUs (AMD EPYC).", "Our DFT code, r²SCAN single point (56 atoms, 12 k-points): 14 s on 16 vCPUs (AMD EPYC).", "Our DFT code, HSE06 single point (56 atoms, 8 k-points): 3.0 min on 32 vCPUs (AMD EPYC).", "Our DFT code, r²SCAN single point with band energies (56 atoms, 30 k-points, bands at 4 k-points): 21 s on 16 vCPUs (AMD EPYC).", "Our DFT code, r²SCAN DFPT Γ-point phonons, permittivity and Born charges with their ground state (56 atoms, 12 k-points, further k-points of its own for the field's response): 7.0 min on 16 vCPUs (AMD EPYC).", "pydefect, finite-size charge corrections, 13 runs: 2 to 4 s each on 4 vCPUs, summing to 36 s.", "Its runs, timed or not, include those on the perfect crystal, and the semilocal search for the defect's structures."]}}